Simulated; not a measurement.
{"defect": "a dangling bond on Si, backed by two O and one Si", "passivant": "Al in place of the Si", "place": "1.4 Å into the amorphous SiO₂ from interface 1, strained Si₀.₇₅Ge₀.₂₅(110) under SiO₂", "stack": "SiO₂ on strained Si₀.₇₅Ge₀.₂₅(110)", "series": ["one dangling bond's passivants (at H123, a dangling bond on Si, backed by two O and one Si) in a stack of SiO₂ on strained Si₀.₇₅Ge₀.₂₅(110), by the passivant", "Al in place of the Si on the dangling bonds in a stack of SiO₂ on strained Si₀.₇₅Ge₀.₂₅(110)", "Al in place of the X (X is the site's own atom), at the dangling bond that H123 leaves in a stack of SiO₂ on Si(110), and in stacks of the same bonding, by the channel's share of Ge"], "model": "The clean cell has 231 atoms and is 10.9 × 11.5 Å in the plane. It repeats 19 Å of Si₀.₇₅Ge₀.₂₅ and 12 Å of amorphous SiO₂, with no vacuum. In the plane the Si₀.₇₅Ge₀.₂₅ has r²SCAN's lattice constant of Si (a = 5.444 Å). The alloy has its share of Ge in each plane, at random, but its atoms that bond to the film's anions are all Si, and so are those that bear H. Its band edges are those of a 16-atom cell, which in r²SCAN lay within 0.06 eV (about 10% of the gap) of the mean of six random 64-atom ones. The film is one small, fully bonded network of about 2.3 g/cm³, which stands in for the glass. The channel's atoms with one, two and three bonds to O number 10, 1 and 0 at interface 1, and 10, 0 and 0 at interface 2. The cell has the bonds of a model of SiO₂ on Si(110). That is one of 48 networks that were annealed by switching bonds under a model of springs, with six H atoms on chosen sorts of site. The learned potential PET-MAD relaxed the lowest, and r²SCAN chose among eight for a low energy, a clean gap, a small field in the channel and a usual density. The cell was aged until 47 anneals and pushes with PET-MAD proposed nothing that r²SCAN put 0.01 eV lower. r²SCAN then relaxed its atoms and its period. A real interface has many local structures, and this is only one.", "method": "Plane-wave PAW DFT in our DFT code, with waves that fade out about a cutoff of 510 eV and end at 561, the one k-point (¼, ¼, ¼) and 0.01 eV of Gaussian smearing. The meta-GGA r²SCAN and the screened hybrid HSE06 each relaxed all the atoms, at a fixed lattice. The learned potential PET-MAD, which knows no charge, relaxed 12 starts of the bare defect and 15 with the passivant, and proposed their forms. Rough neutral single points, and then the relaxed states' orbitals, suggested which charges could be stable with the Fermi level between about -1.6 and 2.5 eV on HSE06's scale below. No charge past ±4 was tried, nor past ±2 in a cell that differs from the clean one only by an O atom or an added H. r²SCAN relaxed the likeliest forms, and any that were built by rule, with the charge +1, 0 or −1 when bare and +2 or 0 with the passivant. HSE06 relaxed the lowest of them, and further starts. Each charge's lowest state was then solved again with a free spin and a search for lower electronic states. A charge counts only if it stays at the defect, and its periodic images are removed by this study's own solution of Komsa and Pasquarello's model for layered dielectrics. The single points are only of the charges that HSE06 holds. So small a cell can't show a shallow level. A layer's band edges are calculated apart, in the same functional on a k-mesh, and lined up by the potential at its inner atoms. They are the bulk material's, and lack a thin layer's confinement, though a monolayer's are those of the lone sheet. A crystal's have r²SCAN's shift from spin–orbit coupling, which nothing else has, and a glass's lie in the tails of its bands. No energy has vibrations or temperature.", "known_errors": "Against 10 measured activation energies of H₂'s reaction with dangling bonds and of the H's loss, with zero-point terms, HSE06 was 0.35 eV off on average (16% of their size). That missed our marks, but beat predicting no change between like cases. The others' mean misses were: HISS 0.36 eV (17%), r²SCAN 0.39 eV (18%). At the Si and Ge of a channel, its barriers counted from H₂ in the gas were on average 0.33 eV too low (21%), and its energies to free an H atom 0.48 eV too high (18%). Some of the measured barriers count from H₂ dissolved in the oxide, which could move that first error by 0.1 eV (6%) either way. Those are all in Si, SiGe, SiC or SiO₂, and no other material's, passivant's or step's energy was checked. r²SCAN's anharmonic X–H stretches were on average 2.6% from 12 measured ones, some of them on free surfaces. That failed our check, as it did no better between like cases than predicting no change. Against 10 measured levels of dangling bonds at Si and SiC under SiO₂, HSE06 was 0.58 eV off on average (28% of the gap). That failed our check, as it did no better between like cases than predicting no change. On Si its +1/0 levels were on average 0.31 eV too low (28%), and its 0/−1 levels 0.13 eV too high (12%). On SiC those of a C adatom over a second-layer C, which may not be the measured centre, were 2.01 eV too high (62%). Against 46 measured levels of main-group defects in bulk crystals, placed in the middle of such stacks' channels, HSE06 gave a value for 43, and was 0.13 eV off on average (7% of the gap). That missed our marks, but beat predicting no change between like cases. Against 24 measured levels of transition metals placed likewise, HSE06 was 0.18 eV off on average (13% of the gap). That passed our check. Against 9 measured levels in insulators, which are less surely assigned, HSE06 gave a value for 7, and was 0.54 eV off on average (8% of the insulator's calculated gap), mostly too low. That missed our marks, but beat predicting no change between like cases. Against 36 measured valence offsets at insulators, HSE06 was 0.73 eV off on average (36% of their size), mostly too low. That missed our marks, but beat predicting no change between like cases. HSE06's isotropic hyperfine couplings were a median of 22% from 9 measured ones. That missed our marks, but beat predicting no change between like cases. A 4×4 k-mesh moved r²SCAN's formation energies of seven defects by up to 0.03 eV (about 1%) in a stack on Si that is 12 Å wide, and a Si vacancy's by 0.18 eV (about 5%) in one of 11 Å. The search for forms had one round unless the method says two, and it can miss a lower one, above all in a glass. After one round, a harder search put some charge over 0.1 eV lower in r²SCAN in 18 of 70 random defects, by 0.55 eV on average (19% of those formation energies) and up to 1.3. After two, a third round did so in 8 of 50 others, by 0.47 eV on average (23% of those formation energies) and up to 1.0. A state with fewer than two unpaired electrons had our DFT code's light search for lower electronic states, and its standard one lowered none of 180 such states. In 139 defects, VASP's r²SCAN levels on the same structures differed by 0.02 eV on average (0.8% of the first layer's HSE06 gap). In 73 cases drawn at random, a wider search from another seed found a passivated form over 0.1 eV lower in r²SCAN for 21, by up to 3.44 eV (74% of its binding energy). In 69 cases, VASP's r²SCAN binding energy on the same structures differed by 0.03 eV on average (0.5%).", "notes": ["Bare: The defect may have further levels in its own layer's wider gap, since a charge whose orbital lies in the bands of Si₀.₇₅Ge₀.₂₅ can't be kept on it here.", "Bare: At a level outside the gap of Si₀.₇₅Ge₀.₂₅, one of the two charges would in time give its carrier to those bands. It stays at the defect here, since this thin cell's gap is wider or its own atoms hold it.", "With the passivant: Other charges were tried only in r²SCAN, which gave none that HSE06 took up. This cell can't show a shallow level.", "With the passivant: The defect may have further levels in its own layer's wider gap, since a charge whose orbital lies in the bands of Si₀.₇₅Ge₀.₂₅ can't be kept on it here."], "conventions": "Edges, levels and orbitals count from each functional's own valence edge of Si₀.₇₅Ge₀.₂₅, where that layer comes nearest to the bare defect. A built-in field makes that edge vary with depth, which moves any energy that changes the charge. A binding energy is what it takes to remove the passivant, and a reaction energy is negative where passivation gives energy off. A solid element has its r²SCAN structure, a dense k-mesh, and no spin unless it's Cr, Mn, Fe, Co or Ni. A hybrid's energy for a metal is a doubtful zero, as the program often warned there of an unstable state, and its search lowered Co and Ni by 0.1 to 0.3 eV an atom. An energy at an edge or at mid-gap has the Fermi level there in Si₀.₇₅Ge₀.₂₅, and each defect in its lowest held charge. Atoms keep their numbers in the clean stack, added ones follow those, and z runs across the layers. Each near atom is at its periodic image nearest the defect, so a bond may cross the cell's edge. An IAO charge is an atom's charge in our DFT code's intrinsic atomic orbitals.", "band_edges_eV": {"HSE06": {"Si₀.₇₅Ge₀.₂₅": {"valence": 0.0, "conduction": 0.9}, "amorphous SiO₂": {"valence": -3.81, "conduction": 3.66}}, "HISS": {"Si₀.₇₅Ge₀.₂₅": {"valence": 0.0, "conduction": 1.16}, "amorphous SiO₂": {"valence": -4.32, "conduction": 4.22}}, "TASK": {"Si₀.₇₅Ge₀.₂₅": {"valence": 0.0, "conduction": 0.82}, "amorphous SiO₂": {"valence": -3.56, "conduction": 4.94}}, "r²SCAN": {"Si₀.₇₅Ge₀.₂₅": {"valence": 0.0, "conduction": 0.55}, "amorphous SiO₂": {"valence": -3.21, "conduction": 3.16}}, "G₀W₀ from HSE06, in the bulk crystal, on HSE06's scale, with no like correction to the defect's levels": {"known_error": "G₀W₀'s edges aren't shown to be better than the hybrids'. It has no vertex terms or vibrations, its gap of Si is 1.41 eV, or 26% over the 1.12 measured at room temperature, and a start from r²SCAN made seven crystals' gaps 6 to 15% narrower.", "Si₀.₇₅Ge₀.₂₅": {"valence": -0.55, "conduction": 0.61}}}, "reaction_energy_at_mid-gap_eV": {"exchanging atoms with fcc Al and Si": {"HSE06": -1.51, "HISS": -1.59, "r²SCAN": -1.47}}, "effect on the gap of Si₀.₇₅Ge₀.₂₅": {"bare, it has a deep level in the gap; with the passivant, it is neutral across the gap": ["HSE06", "HISS", "r²SCAN"]}, "lowest_held_charges_as_the_Fermi_level_rises_through_that_gap": {"bare": {"HSE06": ["+1", "0"], "HISS": ["+1", "0"], "TASK": ["0"], "r²SCAN": ["+1", "0"]}, "passivated": {"HSE06": ["0"], "HISS": ["0"], "r²SCAN": ["0"]}}, "charge_transition_levels_eV": {"bare": {"+1/0": {"HSE06": 0.35, "HISS": 0.49, "TASK": -0.01, "r²SCAN": 0.05}, "0/−1": {"HSE06": 1.23, "HISS": 1.6, "TASK": 1.16, "r²SCAN": 0.96}}, "passivated": "No deep level was found."}, "agreement_of_the_functionals": {"all_give_the_reaction_with_the_elements_one_sign": true, "all_give_one_effect_on_the_gap": true}, "bare_at_mid-gap_in_HSE06": [{"charge": "0", "net_spin_moment_mu_B": 1, "atoms": [{"atom": "Si122", "bonds_angstrom": {"O228": 1.623, "O189": 1.63, "Si113": 2.337}, "bond_angles_degrees": [111.4, 112.2, 114.5], "iao_charge": 1.03, "iao_charge_in_the_clean_stack": 1.2}], "largest_move_of_a_host_atom_angstrom": {"within 5 Å": 0.04, "beyond": 0.02}, "hirshfeld_spins": {"Si122": 0.56, "Si113": 0.13}, "hyperfine_couplings_MHz": [{"atom": "Si122", "isotope": "Si-29", "isotropic": -709.2, "principal_values": [-823.1, -655.8, -648.6]}, {"atom": "Si113", "isotope": "Si-29", "isotropic": -157.4, "principal_values": [-186.9, -146.4, -138.8]}, {"atom": "O189", "isotope": "O-17", "isotropic": -50.6, "principal_values": [-64.8, -44.1, -42.9]}, {"atom": "O228", "isotope": "O-17", "isotropic": -46.8, "principal_values": [-63.7, -39.0, -37.7]}], "localised_orbitals": [{"eV": -0.23, "spin": "up", "filling": 1.0, "share_on_the_near_atoms": 0.67, "largest_shares": {"Si122": 0.37, "Si113": 0.14}}], "included_correction_for_periodic_images_eV": 0.0}], "passivated_in_HSE06": [{"charge": "0", "net_spin_moment_mu_B": 0, "atoms": [{"atom": "Al232", "bonds_angstrom": {"O228": 1.686, "O189": 1.693, "Si113": 2.388}, "bond_angles_degrees": [115.3, 119.4, 125.1], "iao_charge": 1.16}], "new_bonds_angstrom": {"Si113–Al232": 2.39, "O189–Al232": 1.69, "O228–Al232": 1.69}, "largest_move_of_a_host_atom_angstrom": {"within 5 Å": 0.76, "beyond": 0.25}, "included_correction_for_periodic_images_eV": 0.0, "near_atoms_angstrom": {"Al232": [0.0, 0.0, 0.0], "O228": [0.25, 1.49, 0.75], "O189": [0.26, -1.51, 0.72], "Si113": [-0.97, 0.1, -2.18], "Si157": [1.17, -2.66, 0.07], "Si154": [0.99, 2.83, 0.25], "O226": [2.29, -1.89, -0.82], "O227": [2.3, 2.38, -0.61], "Si117": [-2.09, -1.94, -2.32], "Si118": [-2.21, 2.1, -2.19], "O186": [0.33, -3.65, -0.9], "O197": [0.1, 3.78, -0.72], "O193": [-3.09, 2.21, -0.79], "O202": [-2.41, -1.66, 2.61], "O205": [-3.01, -2.35, -1.01], "Ge105": [0.56, 0.1, -4.06], "O182": [1.87, -3.52, 1.23]}}], "charges_tried_and_not_held_with_the_passivant": {"r²SCAN": {"+2": "a hole lay in the stack's own filled states, wholly or in part"}}, "run_times": ["r²SCAN relaxation in our DFT code, 8 runs (230 to 231 atoms): 51 to 164 s each on 16 vCPUs (AMD EPYC).", "search of the defect's forms with the learned potential PET-MAD, 2 runs (230 atoms): 233 to 288 s each on 16 vCPUs (AMD EPYC, Intel Xeon).", "r²SCAN single point with a search for lower states in our DFT code, 4 runs (230 to 231 atoms): 101 to 208 s each on 16 vCPUs (AMD EPYC).", "r²SCAN rough single points on the proposed forms in our DFT code, 3 runs (230 atoms): 59 to 128 s each on 16 vCPUs (AMD EPYC, Intel Xeon 6975P-C).", "HSE06 relaxation in our DFT code (231 atoms): 279 s on 16 vCPUs (AMD EPYC).", "HSE06 single point with a search for lower states in our DFT code, 4 runs (230 to 231 atoms): 31 to 48 s each on one H200.", "HSE06 relaxation in our DFT code, 4 runs (230 atoms): 14 to 27 s each on one H200.", "HISS single point with a search for lower states in our DFT code, 4 runs (230 to 231 atoms): 48 to 81 s each on one H200.", "TASK single point with a search for lower states in our DFT code, 4 runs (230 to 231 atoms): 124 to 234 s each on 16 vCPUs (AMD EPYC).", "r²SCAN relaxation in our DFT code, 5 runs (230 atoms): 11 to 13 s each on one H100.", "r²SCAN single point with a search for lower states in our DFT code (230 atoms): 12 s on one H100.", "HSE06 relaxation in our DFT code (230 atoms): 15 s on one H100.", "HSE06 single point with a search for lower states in our DFT code (230 atoms): 33 s on one H100.", "HISS single point with a search for lower states in our DFT code (230 atoms): 48 s on one H100."]}